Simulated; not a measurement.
{"formula": "KCeAlS4", "space_group": "P2_1/m", "property": "effective masses", "method": {"name": "r²SCAN+rVV10 without spin–orbit coupling or phonons, as the bare bands' conductivity masses, averaged over each edge's carriers at 300 K", "program": "The DFT code and BoltzTraP2 26.3.1"}, "notes": ["A carrier's mass is the harmonic mean over directions.", "The distance to the next band is the least at one k-point, among the states within 0.1 eV of the edge.", "A density-of-states mass gives the effective density of states at 300 K, and can lie under the conductivity mass where a band isn't parabolic.", "Values are capped at 50 mₑ. A heavier mass is only rough, and the interpolation's noise can make it far too light.", "The remaining notes are on the crystal's structure and ground state.", "r²SCAN leaves the 4f electron of trivalent Ce at the Fermi level, which can make an insulator a metal. A partly filled 4f shell has several states in r²SCAN, and a calculation can end in one that is up to 0.1 eV per atom above the lowest."], "caution": "Some of these results are doubtful; see the notes after them.", "values": {"electron_mass_mₑ": 35, "electron_masses_by_direction_mₑ": {"along a": 17, "along b": 36, "normal to the ab plane": "over 50"}, "electron_density_of_states_mass_mₑ": 23, "effective_density_of_conduction_states_at_300_K_per_cm3": 2.8e+21, "conduction_bottom_at": "Γ", "distance_to_the_next_conduction_band_eV": 0.0, "hole_mass_mₑ": 0.63, "hole_masses_by_direction_mₑ": {"along b": 0.26, "along a": 1.4, "normal to the ab plane": 9.1}, "hole_density_of_states_mass_mₑ": 1.2, "effective_density_of_valence_states_at_300_K_per_cm3": 3.2e+19, "valence_top_at": "Γ", "distance_to_the_next_valence_band_eV": 0.47}, "structure": {"cell": {"a": 6.526, "b": 6.502, "c": 8.599, "beta": 108.26}, "sites": [["K", "2e", 0.2389, 0.25, 0.4409], ["Ce", "2e", 0.267, 0.25, 0.9439], ["Al", "2e", 0.7268, 0.25, 0.8229], ["S", "2e", 0.9292, 0.25, 0.6604], ["S", "2e", 0.9417, 0.25, 0.0817], ["S", "4f", 0.4897, 0.5079, 0.7884]], "relaxed_in": "r²SCAN+rVV10", "starting_structure": "a calculated one from the Alexandria database"}, "ground_state": {"method": "r²SCAN+rVV10", "program": "dft", "energy_above_hull_meV_per_atom": 78, "magnetic_order": "none"}, "notes_on_the_results": {"notes": ["Electrons, whose edge lies at Γ: 17.4 mₑ along a, 35.7 along b and 1800 normal to the ab plane, with a harmonic mean of 34.9. Their density-of-states mass, with all bands and valleys, is 23.0 mₑ. At the edge's own wavevector, the next band lies 0.07 eV higher. Among the states within 0.1 eV of the edge, that vertical distance falls to zero.", "The gap of these bands, 0.54 eV, is well under HSE06's with spin–orbit coupling, 1.23, so a light band's mass is probably too light.", "The conduction band may be cerium's 4f, which r²SCAN misplaces.", "The remaining notes are on the crystal's structure and ground state.", "At its size, the gap in r²SCAN+rVV10 is typically 20 to 40% too narrow, by our tests, and can be under half the real one.", "Its Ce comes out tetravalent, with no moment, which is doubtful in a compound without N, O, F or Cl: in our tests Ce was trivalent in all 30 such compounds that had a gap and a measured structure, though most of their formulas ask for that. So the real crystal, if it exists, may have moments on Ce, and then a narrower gap or none, whatever the method's usual error."], "on_the_method": {"known_error": "We have no test on bands as narrow as its electrons', whose masses depend strongly on the functional, and whose real carriers often hop as small polarons."}}, "run_times": {"this_property": ["r²SCAN+rVV10 single point with band energies, 6 runs (14 atoms, 72 k-points): from 12 s (bands at 53 k-points) to 36 s (bands at 320 k-points) on 16 vCPUs (Intel Xeon), summing to 2.4 min.", "BoltzTraP2, band interpolation and Boltzmann transport (14 atoms, 16 bands, 728 irreducible k-points): 21 s on 4 vCPUs (AMD EPYC).", "Together these used 40 vCPU-minutes."]}}